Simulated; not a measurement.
{"formula": "RbF", "space_group": "Fm-3m", "property": "the band gap in LAK, TASK, mTASK or HLE17, semilocal stand-ins for a hybrid", "method": {"name": "a meta-GGA made for gaps, starting from the crystal as relaxed in r²SCAN", "program": "VASP 6.6.1", "settings": {"functional": "TASK"}, "run_in": "TASK", "in_general": "Each meta-GGA is self-consistent on the ground state's structure and magnetic order, without spin–orbit coupling. In our tests against measured gaps, mean errors for s–p semiconductors and wide-gap insulators were: TASK +0.1 and −0.5 eV, mTASK +0.4 and +0.5, LAK −0.2 and −2.4, HLE17 −0.3 and −1.7, and r²SCAN −0.6 and −2.5. All were low for oxides with empty d shells, and TASK averaged −0.7 in oxides and fluorides. VASP gives the levels, and our own scripts find the band edges. Any check in GPAW calls Libxc through a wrapper of our own for LAK and HLE17, and makes some of its PAW files afresh."}, "values": {"band_gap_in_TASK_in_eV": 9.29, "excess_of_the_least_direct_gap_over_the_band_gap_in_TASK_in_eV": 0.11}, "structure": {"cell": {"a": 5.636}, "sites": [["Rb", "4a", 0, 0, 0], ["F", "4b", 0.5, 0.5, 0.5]], "relaxed_in": "r²SCAN", "starting_structure": "a measured one from the Crystallography Open Database"}, "notes_on_the_results": {"notes": ["Band gap in TASK, by VASP, on the structure that r²SCAN gave: 9.29 eV, indirect, from X to Γ. The least direct gap is 9.41 eV, at Γ.", "Band gap in r²SCAN itself, by our DFT code in the ground state: 6.37 eV, indirect, from X to Γ."]}, "run_times": {"this_calculation": ["VASP, TASK ground state and band-edge search (2 atoms, 6×6×6 k-mesh): 28 s on 16 vCPUs (AMD EPYC)."]}}